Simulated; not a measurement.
{"material": "amorphous SiO₂/largely crystalline HfO₂ with an oxide layer of 50% Ra and 50% Zr, at 10.9×10¹⁴ cations/cm²", "family": "thinner and thicker dipole layers between amorphous silica and largely crystalline hafnia", "design": {"dopant": "Ra", "codopant": "Zr", "share": 50, "cations": 12}, "added_cations_1e14_per_cm2": {"Ra": 5.44, "Zr": 5.44}, "method": "Learned potentials made this structure. NEP89 quenched the two films, and PET-MAD relaxed them, and then, with every mass set to 25 u, melted the middle of the stack at 5000 K, held it at 3200 K for 4.5 ps, cooled it to 1400 K in 9 ps and then to 100 K, and relaxed it. r²SCAN at 500 eV (PAW, Γ point, dipole correction) then relaxed it for up to 12 steps, towards 0.12 eV/Å. Atoms tagged 0 stayed where the potentials put them, and those tagged 2 moved as one body. The undoped stacks' and crystalline oxides' values were calculated beforehand in the DFT code, with the same PAW files. A threshold shift is the vacuum step of a blank, which is the same stack with a layer of HfO₂, less this stack's. The blank's layer has as many cations as this one. What HSE06 adds to the blank is taken from a blank with eight. No cell was tested for whether bonds still join the silica to the hafnia.", "check_against_measurements": "At this dose the method failed its check. With La, Al and Y, mean shifts from the blank were 0.37 V off, where predicting no shift gives 0.29, though the three came out in the measured order. From the stack with no layer, which wasn't the check's zero, they were 0.20 V off. The measured values were interpolated or scaled from other doses, and the other elements and quantities are unchecked at this one. No measured shift was compared for Ra. No measured shift was compared for Zr.", "limits": "There is no silicon channel, gate metal or fixed charge, and the layer was put at the interface by hand. The potentials have no explicit long-range electrostatics. PET-MAD's energies favour large dipoles more than r²SCAN's do, so it probably exaggerates differences between layers. The slab's free faces can set its gap. The melt's height is fixed by an assumed volume for each oxide, which the added thickness mostly repeats.", "note": "This is one small glass. Its step scatters from glass to glass by 0.6 to 1.2 V, depending on the layer, so only the mean of many is a prediction. A state's shares are as the DFT code divides it among the atoms, and another division would give other shares.", "zero_of_the_shifts": "The blank only adds HfO₂ to HfO₂, which should shift nothing, yet its vacuum step lies 0.41 ± 0.05 V from that of the stack with no layer, for an unknown cause. So the zero of these shifts is unsure by about that much, and those from the blank were mostly more negative than the measured ones.", "threshold_shift_of_all_cells_V": {"mean": -0.946, "standard_error": 0.072, "cells": 127, "mean_from_the_stack_with_no_layer": -0.534}, "r2SCAN": {"vacuum_step_hafnia_less_silica_eV": -2.674, "slab_gap_eV": 2.491, "highest_filled_state_shares": {"O": 0.89, "Si": 0.05, "Hf": 0.0, "Zr": 0.0, "Ra": 0.06}, "lowest_empty_state_shares": {"O": 0.46, "Si": 0.0, "Hf": 0.53, "Zr": 0.0, "Ra": 0.0}, "threshold_shift_V": 0.819, "largest_force_left_eV_per_angstrom": 0.073, "dopants": {"Ra": {"effective_coordination_number": 6.11, "oxygen_bond_angstrom": 2.816, "share_of_its_oxygens_on_Si": 0.36, "share_of_its_oxygens_on_Hf": 0.58}, "Zr": {"effective_coordination_number": 4.54, "oxygen_bond_angstrom": 2.021, "share_of_its_oxygens_on_Si": 0.5, "share_of_its_oxygens_on_Hf": 0.43}}, "Si_O_Si_bridges": 40, "oxygens_on_one_Si": 16, "O_O_bonds": 0}, "structure_from_the_learned_potentials": {"cell_angstrom": [10.5, 10.5, 31.0], "elements": "O O Si O O Si O Si Si O O O Si O O O O O O O O O O Si O O O O O Si Si O Si Si O O O O Si O O O O Si Si O Si Si Si O O Si Si O Si O O O Si O O O Si O Si O O Si O O O Si O O Hf O O O Hf O Hf O O O O O O Hf O O Hf O O O O O Hf O Hf O Hf O Hf O Hf Hf O Hf Hf Hf O Hf O O Hf O O Hf O Hf O Hf O O O O O O O O Hf Hf O Hf O O O O Hf O Hf O O O Zr O Zr O O Ra O Zr Zr Zr Ra O Ra Ra O O O Ra O O O Zr O O O O O O O Ra", "tags": "101110010000011110111100011001100101111000100010100000101101001000011010121221211211122112111121122211222212222121212122112212211112111222211212111111111111111111111111111111", "positions_angstrom": [[6.893, 8.412, 11.4], [4.267, 9.809, 8.62], [9.957, 10.282, 11.603], [0.581, 9.159, 12.004], [10.461, 1.182, 10.847], [1.011, 0.326, 6.573], [6.202, 9.382, 6.7], [8.168, 3.343, 12.91], [4.406, 6.244, 7.042], [1.91, 1.123, 5.472], [3.037, 5.492, 7.432], [6.726, 3.792, 5.012], [10.164, 8.204, 6.46], [0.997, 6.295, 9.887], [7.271, 4.605, 12.337], [3.192, 7.89, 12.046], [8.365, 2.433, 11.592], [7.624, 4.59, 7.43], [2.289, 9.462, 10.213], [7.495, 2.341, 14.054], [9.293, 0.136, 13.036], [3.094, 1.395, 9.622], [8.337, 10.475, 7.69], [10.288, 6.881, 9.002], [7.386, 8.302, 8.739], [1.976, 3.97, 9.207], [8.917, 9.689, 10.529], [5.408, 3.419, 7.294], [9.9, 5.67, 7.996], [2.186, 9.114, 11.755], [3.499, 10.392, 14.246], [10.489, 1.35, 7.278], [3.357, 1.663, 5.998], [1.022, 4.714, 10.274], [8.288, 2.269, 6.359], [5.545, 6.226, 10.989], [9.436, 4.136, 13.522], [1.562, 4.628, 11.772], [8.027, 8.358, 10.235], [9.252, 4.658, 5.508], [2.946, 2.609, 7.279], [0.332, 9.541, 5.847], [4.829, 4.187, 12.294], [2.288, 4.052, 7.608], [7.985, 3.82, 6.04], [8.599, 2.178, 8.994], [6.027, 4.739, 11.288], [4.647, 9.438, 7.079], [2.866, 10.464, 9.077], [0.233, 6.815, 5.825], [1.908, 10.267, 7.797], [6.268, 4.406, 8.283], [8.918, 1.454, 7.597], [4.84, 5.424, 5.676], [5.881, 9.242, 15.339], [10.433, 8.205, 8.074], [10.145, 3.84, 10.269], [6.301, 3.972, 9.869], [7.622, 9.087, 7.354], [9.11, 7.127, 10.138], [4.16, 0.255, 6.226], [5.475, 5.844, 8.25], [9.429, 2.398, 10.379], [4.175, 7.852, 6.832], [10.364, 5.351, 6.464], [8.543, 8.26, 6.301], [1.026, 4.237, 6.606], [4.573, 4.954, 13.777], [5.266, 6.443, 13.743], [4.233, 2.712, 5.082], [4.184, 1.362, 14.272], [5.255, 3.833, 5.697], [8.574, 4.889, 18.622], [6.668, 0.775, 25.928], [6.527, 2.8, 21.764], [6.671, 4.274, 25.937], [1.417, 0.773, 25.928], [5.7, 0.917, 22.282], [2.713, 9.515, 25.559], [5.49, 4.198, 14.876], [4.448, 6.557, 20.906], [9.438, 2.523, 24.168], [4.981, 4.019, 22.372], [0.564, 4.56, 15.72], [7.589, 2.769, 20.024], [9.11, 7.775, 25.98], [6.716, 6.021, 23.976], [1.23, 5.449, 17.332], [5.136, 2.575, 20.034], [6.713, 9.524, 23.97], [1.123, 6.233, 21.521], [8.044, 0.122, 21.09], [5.414, 7.716, 22.271], [7.974, 4.085, 22.294], [6.717, 2.531, 23.974], [0.832, 4.294, 22.292], [7.713, 6.017, 22.028], [1.465, 6.019, 23.976], [2.715, 2.518, 25.562], [6.669, 7.776, 25.929], [9.514, 9.295, 21.181], [2.964, 5.237, 21.319], [7.964, 9.521, 25.554], [4.185, 9.517, 24.168], [0.051, 0.772, 24.454], [7.966, 2.521, 25.558], [3.704, 2.778, 16.754], [7.965, 6.022, 25.561], [2.714, 6.016, 25.563], [0.05, 7.772, 24.455], [3.858, 7.769, 25.986], [6.682, 4.167, 18.765], [3.863, 4.267, 25.988], [4.538, 4.799, 18.754], [5.299, 7.769, 24.458], [0.112, 0.356, 22.277], [4.188, 6.019, 24.175], [3.416, 3.08, 18.709], [1.417, 7.768, 25.931], [0.054, 4.272, 24.458], [8.907, 8.498, 19.367], [1.808, 9.511, 21.953], [9.11, 0.769, 25.979], [9.436, 9.523, 24.162], [3.274, 0.953, 18.74], [3.858, 0.764, 25.981], [1.468, 2.528, 23.975], [5.48, 9.794, 20.152], [4.33, 7.488, 19.178], [2.598, 2.588, 20.693], [6.522, 9.498, 21.849], [5.304, 4.271, 24.462], [2.708, 7.723, 21.442], [2.82, 3.494, 22.329], [9.507, 6.026, 21.069], [4.19, 2.521, 24.174], [1.463, 9.52, 23.972], [9.113, 4.27, 25.982], [5.299, 0.769, 24.456], [9.168, 0.551, 16.158], [9.443, 6.6, 19.057], [1.42, 4.271, 25.936], [0.818, 9.563, 20.188], [9.438, 6.022, 24.172], [5.313, 2.405, 15.707], [2.846, 6.436, 16.851], [4.234, 0.815, 20.49], [5.385, 8.322, 16.55], [1.557, 3.708, 18.319], [8.112, 5.946, 15.31], [0.946, 6.244, 19.444], [1.055, 4.303, 13.734], [8.142, 0.394, 14.585], [4.752, 6.55, 17.504], [2.214, 9.034, 17.988], [2.76, 10.282, 12.788], [1.06, 1.75, 16.145], [3.054, 2.314, 11.741], [6.503, 2.755, 17.332], [0.254, 7.947, 22.34], [1.279, 2.455, 13.784], [7.441, 0.212, 18.32], [7.336, 8.9, 14.716], [6.171, 0.325, 15.78], [2.595, 10.099, 15.525], [5.185, 7.708, 12.206], [6.415, 5.722, 20.533], [8.026, 8.102, 21.983], [10.214, 6.777, 17.196], [3.02, 4.877, 14.096], [4.782, 9.28, 14.091], [3.124, 0.414, 22.046], [6.505, 5.698, 17.299], [10.144, 2.675, 20.584]]}, "structure_after_r2SCAN": {"cell_angstrom": [10.5, 10.5, 31.0], "elements": "O O Si O O Si O Si Si O O O Si O O O O O O O O O O Si O O O O O Si Si O Si Si O O O O Si O O O O Si Si O Si Si Si O O Si Si O Si O O O Si O O O Si O Si O O Si O O O Si O O Hf O O O Hf O Hf O O O O O O Hf O O Hf O O O O O Hf O Hf O Hf O Hf O Hf Hf O Hf Hf Hf O Hf O O Hf O O Hf O Hf O Hf O O O O O O O O Hf Hf O Hf O O O O Hf O Hf O O O Zr O Zr O O Ra O Zr Zr Zr Ra O Ra Ra O O O Ra O O O Zr O O O O O O O Ra", "tags": "101110010000011110111100011001100101111000100010100000101101001000011010121221211211122112111121122211222212222121212122112212211112111222211212111111111111111111111111111111", "positions_angstrom": [[6.965, 8.465, 11.409], [4.267, 9.809, 8.62], [10.017, 10.315, 11.57], [0.66, 9.231, 12.053], [10.491, 1.217, 10.812], [1.011, 0.326, 6.573], [6.202, 9.382, 6.7], [8.23, 3.386, 12.916], [4.406, 6.244, 7.042], [1.91, 1.123, 5.472], [3.037, 5.492, 7.432], [6.726, 3.792, 5.012], [10.164, 8.204, 6.46], [1.002, 6.303, 9.883], [7.385, 4.673, 12.318], [3.223, 7.93, 11.989], [8.396, 2.453, 11.606], [7.624, 4.59, 7.43], [2.29, 9.614, 10.235], [7.518, 2.404, 14.063], [9.323, 0.172, 12.983], [3.204, 1.471, 9.52], [8.337, 10.475, 7.69], [10.288, 6.881, 9.002], [7.386, 8.302, 8.739], [1.969, 3.971, 9.198], [9.013, 9.674, 10.486], [5.408, 3.419, 7.294], [9.9, 5.67, 7.996], [2.259, 9.197, 11.758], [3.718, 10.462, 14.189], [10.489, 1.35, 7.278], [3.357, 1.663, 5.998], [1.035, 4.72, 10.276], [8.288, 2.269, 6.359], [5.626, 6.271, 10.974], [9.511, 4.136, 13.543], [1.596, 4.607, 11.76], [8.066, 8.375, 10.221], [9.252, 4.658, 5.508], [2.946, 2.609, 7.279], [0.332, 9.541, 5.847], [4.956, 4.242, 12.343], [2.288, 4.052, 7.608], [7.985, 3.82, 6.04], [8.599, 2.178, 8.994], [6.112, 4.791, 11.298], [4.647, 9.438, 7.079], [2.892, 10.535, 9.052], [0.233, 6.815, 5.825], [1.908, 10.267, 7.797], [6.268, 4.406, 8.283], [8.918, 1.454, 7.597], [4.84, 5.424, 5.676], [6.046, 9.258, 15.317], [10.433, 8.205, 8.074], [10.133, 3.878, 10.259], [6.321, 3.993, 9.879], [7.622, 9.087, 7.354], [9.111, 7.115, 10.137], [4.16, 0.255, 6.226], [5.475, 5.844, 8.25], [9.443, 2.424, 10.372], [4.175, 7.852, 6.832], [10.364, 5.351, 6.464], [8.543, 8.26, 6.301], [1.026, 4.237, 6.606], [4.653, 5.036, 13.796], [5.308, 6.536, 13.701], [4.233, 2.712, 5.082], [4.424, 1.426, 14.187], [5.255, 3.833, 5.697], [8.997, 4.812, 18.589], [6.943, 0.826, 25.922], [6.765, 2.842, 21.711], [6.946, 4.326, 25.931], [1.691, 0.824, 25.922], [5.967, 0.961, 22.29], [2.987, 9.566, 25.553], [5.562, 4.362, 14.965], [4.701, 6.66, 20.912], [9.713, 2.574, 24.162], [5.237, 4.061, 22.366], [0.719, 4.567, 15.733], [7.807, 2.808, 19.974], [9.384, 7.826, 25.974], [6.991, 6.072, 23.97], [1.467, 5.447, 17.293], [5.362, 2.537, 20.039], [6.988, 9.576, 23.964], [1.381, 6.287, 21.454], [8.309, 0.164, 21.056], [5.669, 7.791, 22.292], [8.218, 4.126, 22.268], [6.992, 2.582, 23.968], [1.104, 4.367, 22.279], [7.981, 6.062, 21.996], [1.739, 6.07, 23.97], [2.99, 2.57, 25.556], [6.943, 7.827, 25.923], [9.759, 9.317, 21.12], [3.246, 5.289, 21.255], [8.239, 9.572, 25.548], [4.459, 9.568, 24.162], [0.325, 0.824, 24.448], [8.24, 2.572, 25.552], [4.009, 2.646, 16.741], [8.24, 6.073, 25.555], [2.988, 6.068, 25.557], [0.325, 7.823, 24.449], [4.133, 7.82, 25.98], [7.055, 4.189, 18.611], [4.138, 4.318, 25.982], [4.936, 4.699, 18.555], [5.574, 7.82, 24.452], [0.369, 0.388, 22.283], [4.462, 6.07, 24.169], [3.707, 3.057, 18.653], [1.691, 7.82, 25.925], [0.328, 4.323, 24.452], [9.102, 8.504, 19.362], [2.03, 9.571, 21.927], [9.384, 0.82, 25.973], [9.711, 9.574, 24.156], [3.492, 0.938, 18.764], [4.132, 0.815, 25.975], [1.742, 2.58, 23.969], [5.727, 9.784, 20.169], [4.589, 7.411, 19.119], [2.836, 2.628, 20.702], [6.799, 9.561, 21.84], [5.579, 4.322, 24.456], [2.963, 7.779, 21.422], [3.062, 3.562, 22.291], [9.767, 6.089, 21.032], [4.464, 2.573, 24.168], [1.738, 9.571, 23.966], [9.387, 4.321, 25.976], [5.573, 0.82, 24.45], [9.334, 0.61, 16.119], [9.691, 6.629, 18.984], [1.695, 4.323, 25.93], [1.074, 9.6, 20.151], [9.712, 6.073, 24.166], [5.588, 2.451, 15.589], [3.116, 6.358, 16.83], [4.458, 0.803, 20.479], [5.492, 8.336, 16.501], [1.856, 3.721, 18.295], [8.415, 6.161, 15.169], [1.196, 6.297, 19.408], [1.136, 4.28, 13.736], [8.266, 0.434, 14.59], [5.055, 6.494, 17.431], [2.506, 8.955, 17.89], [2.929, 10.332, 12.76], [1.31, 1.735, 16.202], [3.211, 2.368, 11.698], [6.847, 2.808, 17.209], [0.516, 7.989, 22.33], [1.417, 2.454, 13.798], [7.604, 0.312, 18.317], [7.524, 8.896, 14.752], [6.341, 0.332, 15.781], [2.857, 10.142, 15.481], [5.221, 7.77, 12.154], [6.672, 5.791, 20.533], [8.288, 8.153, 22.012], [10.512, 6.871, 17.173], [3.095, 4.926, 14.072], [4.996, 9.344, 14.025], [3.382, 0.43, 22.071], [6.951, 5.885, 17.334], [10.368, 2.804, 20.517]]}, "run_times": ["melt and quench of 2 cells with the learned potential PET-MAD, 64 runs (174 atoms): 2,303 to 6,166 s each on 4 vCPUs (AMD EPYC, Intel Xeon).", "r²SCAN relaxation, 127 runs (174 atoms): 258 to 2,136 s each on 16 vCPUs (AMD EPYC, Intel Xeon).", "HSE06 single point, 4 runs (174 atoms): 678 to 1,135 s each on 16 vCPUs (AMD EPYC)."]}